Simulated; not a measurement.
{"material": "amorphous Sb₂₁Te₅₄.₅Se₂₄.₅", "family": "chalcogenide glasses", "design": {"Ge": 0, "As": 0, "Sb": 21, "Si": 0, "Ga": 0, "chalcogens": {"Te": 69, "Se": 31}}, "nominal_atomic_percent": {"Sb": 21, "Te": 54.51, "Se": 24.49}, "method": "One small cell of this glass, which a learned potential quenched from the melt. r²SCAN-D3 in the DFT code relaxed the atoms without spin, in a cell whose volume the potential had set, and HSE06 was run on the result. A gap lies between a cell's highest filled and lowest empty levels at Γ. The gap without tail states leaves about four orbitals per hundred atoms out of each band. The formation energy is from the elements' crystals, with no correction. The quench is many orders of magnitude faster than any real melt's, and the glass has no hydrogen or pores, so a deposited film may be denser or lighter. This composition may crystallise or unmix when it is really melted. In tests r²SCAN-D3 lowered the potential's resting cells by 20 to 75 meV/atom, so the potential's structures are approximate. No glass with Sb and without Ge was compared with measurements. In such selenides this potential has given Sb four Se at 2.72 Å, where measured Ge–Ga–Sb–Se glasses have three at 2.58 Å, so this network may be its artefact.", "check_against_measurements": "None of these values has been checked against measurements.", "atoms_in_the_cell": {"Sb": 16, "Se": 19, "Te": 42}, "shows_crystalline_order": false, "formation_energy_ev_per_atom": 0.002, "r2scan_gap_ev": 0.265, "r2scan_gap_without_tail_states_ev": 0.851, "hse06_gap_ev": 0.382, "hse06_gap_without_tail_states_ev": 1.122, "relaxation": {"converged": true, "steps": 43, "energy_change_ev": -3.984, "largest_force_left_ev_per_angstrom": 0.059}, "structure_from_the_learned_potential": {"cubic_cell_side_angstrom": 13.728, "positions_angstrom": {"Sb": [[1.195, 3.378, 7.748], [2.982, 8.896, 10.602], [10.909, 4.934, 7.892], [2.912, 5.152, 12.932], [0.639, 6.192, 4.94], [11.995, 11.56, 3.1], [9.243, 3.085, 5.228], [13.423, 1.428, 2.946], [7.215, 0.893, 7.911], [3.752, 12.482, 5.584], [11.911, 6.973, 2.12], [12.66, 0.334, 6.401], [6.311, 9.671, 4.732], [12.796, 9.345, 7.522], [4.239, 2.494, 9.686], [5.559, 10.074, 1.911]], "Se": [[8.923, 9.537, 4.178], [0.932, 0.728, 8.02], [13.224, 7.168, 8.908], [0.223, 5.408, 2.454], [11.589, 2.877, 1.766], [9.215, 5.464, 9.864], [7.239, 11.069, 10.44], [13.292, 13.074, 1.44], [6.864, 2.116, 5.571], [6.746, 3.023, 9.327], [8.898, 5.506, 6.136], [10.138, 2.429, 7.595], [3.903, 5.111, 10.542], [6.292, 12.257, 5.104], [3.002, 1.278, 4.539], [13.675, 11.952, 5.221], [11.23, 12.827, 8.238], [13.263, 3.849, 5.79], [11.67, 6.17, 13.315]], "Te": [[4.577, 1.253, 12.225], [10.098, 9.3, 8.451], [0.771, 10.933, 9.712], [9.697, 11.611, 6.565], [2.363, 13.06, 11.759], [9.943, 13.554, 4.027], [6.222, 6.154, 4.764], [4.957, 0.317, 1.874], [3.639, 3.216, 6.051], [8.763, 8.41, 1.876], [4.608, 13.385, 8.4], [6.425, 2.853, 2.06], [5.361, 10.185, 8.475], [12.247, 1.453, 10.593], [13.594, 9.241, 1.519], [9.895, 2.248, 11.769], [1.25, 7.356, 12.329], [9.21, 5.207, 13.416], [1.716, 9.125, 3.698], [4.984, 5.987, 7.344], [4.957, 6.942, 0.706], [10.441, 7.534, 10.706], [8.26, 5.549, 2.311], [9.752, 1.102, 1.462], [8.478, 13.63, 11.134], [6.668, 3.225, 13.078], [3.929, 6.062, 3.193], [7.58, 9.434, 12.364], [1.852, 6.693, 7.983], [3.136, 11.528, 2.61], [10.938, 12.086, 11.735], [3.432, 9.539, 6.294], [12.999, 4.104, 10.154], [2.048, 2.276, 1.595], [0.935, 2.999, 12.867], [13.017, 10.004, 11.831], [11.947, 7.641, 5.263], [7.118, 12.398, 1.229], [6.865, 7.753, 8.478], [3.736, 10.847, 12.559], [9.996, 10.991, 0.397], [5.848, 7.384, 11.449]]}}, "structure_relaxed_by_dft": {"cubic_cell_side_angstrom": 13.728, "positions_angstrom": {"Sb": [[0.992, 3.119, 7.633], [2.505, 8.973, 10.71], [10.88, 5.158, 7.677], [2.711, 4.847, 13.116], [1.141, 5.554, 4.553], [11.651, 11.513, 3.045], [9.292, 2.844, 5.274], [13.5, 1.245, 3.103], [7.134, 1.389, 8.205], [3.814, 12.437, 6.022], [12.142, 7.113, 2.002], [12.332, 0.202, 6.232], [6.221, 9.477, 4.719], [13.526, 9.197, 7.499], [3.619, 2.532, 9.883], [5.412, 9.694, 1.783]], "Se": [[8.828, 9.474, 4.367], [0.661, 0.572, 7.928], [0.447, 7.119, 8.981], [0.534, 5.586, 2.007], [12.063, 3.282, 2.328], [9.243, 5.706, 9.695], [7.447, 10.893, 10.244], [12.54, 13.295, 1.366], [6.772, 2.3, 5.754], [6.007, 3.458, 9.408], [9.358, 5.554, 5.598], [10.202, 2.582, 7.735], [3.207, 5.089, 10.615], [6.26, 12.108, 5.169], [3.075, 0.902, 4.73], [13.369, 11.825, 5.075], [11.16, 12.532, 8.112], [13.268, 3.626, 5.502], [11.911, 6.433, 13.123]], "Te": [[4.246, 1.214, 12.311], [10.636, 8.948, 7.902], [0.52, 10.969, 9.71], [8.852, 12.184, 6.871], [1.964, 13.308, 12.234], [9.524, 13.453, 4.505], [6.326, 6.198, 4.313], [4.98, 0.102, 1.721], [3.502, 2.949, 6.111], [8.688, 8.286, 2.101], [4.653, 13.626, 8.523], [6.305, 2.54, 1.893], [5.279, 10.26, 8.755], [12.039, 1.133, 10.513], [13.561, 9.615, 1.6], [10.626, 2.366, 12.586], [1.729, 7.565, 13.096], [9.35, 5.874, 13.237], [1.454, 9.134, 3.884], [5.832, 5.949, 7.079], [5.693, 6.398, 0.035], [10.739, 7.739, 10.355], [9.14, 5.299, 2.209], [9.771, 2.254, 1.952], [8.172, 1.144, 11.968], [6.664, 3.304, 12.915], [4.192, 6.671, 2.672], [7.618, 9.042, 12.025], [2.746, 6.639, 7.697], [3.206, 11.191, 2.879], [10.331, 12.054, 11.494], [3.065, 9.245, 6.677], [13.009, 3.727, 10.385], [2.041, 2.217, 1.781], [0.681, 2.794, 12.989], [12.416, 10.299, 11.878], [12.811, 7.382, 5.066], [7.027, 12.029, 1.287], [7.008, 8.425, 7.614], [3.012, 10.784, 12.85], [10.052, 10.565, 0.131], [5.899, 7.071, 11.012]]}}, "run_times": ["a learned potential's quench at 0.5 K/ps in LAMMPS, 4 melts to a run, 4 runs (400 atoms): 4,417 to 4,743 s each on 4 vCPUs (Intel Xeon).", "a learned potential's quench of 6 small cells in LAMMPS (77 atoms): 227 s on 4 vCPUs (AMD EPYC).", "r²SCAN-D3 relaxation, 6 runs (77 to 83 atoms): 301 to 667 s each on 16 vCPUs (AMD EPYC, Intel Xeon).", "r²SCAN-D3 single point, 6 runs (77 to 83 atoms): 9 to 18 s each on 16 vCPUs (AMD EPYC, Intel Xeon).", "HSE06 single point, 6 runs (77 to 83 atoms): 32 to 71 s each on 16 vCPUs (AMD EPYC, Intel Xeon)."]}